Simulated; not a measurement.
{"formula": "NbV2Ir", "space_group": "P4_2/mmc", "property": "electric field gradients and quadrupole couplings", "method": {"name": "r²SCAN", "program": "dft", "known_error": "These runs use's own PAW data, which differ from the ground state's."}, "notes": ["The gradients are for atoms at rest. Vzz is the tensor's principal value of largest size. A coupling is the size of eQVzz/h, for the isotope's tabulated quadrupole moment Q (Stone, IAEA, INDC(NDS)-0833, 2021).", "Spin–orbit coupling is left out, which can move the gradients at and beside Ir. In our tests it moved some heavy elements' by next to nothing, and Bi's in Bi₂Se₃ by over half."], "caution": "Some of these results are doubtful; see the notes after them.", "values": {"sites": {"Nb": {"Vzz_1e21_V_per_m2": 13.2, "asymmetry": 0.0, "isotope": "93Nb", "quadrupole_coupling_size_MHz": 102, "highest_NQR_line_MHz": 17.1}, "V": {"Vzz_1e21_V_per_m2": 1.26, "asymmetry": 0.24, "isotope": "51V", "quadrupole_coupling_size_MHz": 1.59, "highest_NQR_line_MHz": 0.338}, "Ir": {"Vzz_1e21_V_per_m2": -3.04, "asymmetry": 0.14, "Vzz_axis": "at right angles to c", "isotope": "191Ir", "quadrupole_coupling_size_MHz": 59.9, "highest_NQR_line_MHz": 30.1}}}, "structure": {"cell": {"a": 4.876, "c": 4.966}, "sites": [["Nb", "2e", 0, 0, 0.25], ["V", "4k", 0.254, 0.5, 0.5], ["Ir", "2c", 0, 0.5, 0]], "relaxed_in": "r²SCAN", "starting_structure": "a calculated one from the Open Quantum Materials Database"}, "ground_state": {"method": "r²SCAN", "program": "dft", "energy_above_hull_meV_per_atom": 84, "magnetic_order": "none"}, "notes_on_the_results": {"notes": ["Among the atoms of Ir, Vzz lies along 2 different directions.", "By Löwdin's projections in the DFT code, Ir's d orbitals hold 7.85 electrons, and dxy + dx²−y² − (dxz + dyz)/2 − dz² is 0.00, with z along the axis of Vzz. These counts move charge from anions to cations, so they compare only between sites with like neighbours, and to about 0.03 electron. A positive imbalance makes Vzz more positive, but uneven p orbitals, which aren't counted, often outweigh it.", "The gradient at Ir is less sure than the known error says.", "At Nb and V, a coarser mesh of k-points may change the gradient by up to a quarter, or by 0.04 × 10²¹ V/m² where it is small."]}, "run_times": {"this_property": ["r²SCAN single point with electric field gradients (8 atoms, 3,168 k-points): 36 s on 4 vCPUs (Intel Xeon).", "r²SCAN single point with electric field gradients on a coarser k-mesh as a check (8 atoms, 1,458 k-points): 53 s on 4 vCPUs (Intel Xeon).", "r²SCAN single point (8 atoms, 686 k-points): 30 s on 4 vCPUs (Intel Xeon).", "Together these used 7.9 vCPU-minutes."]}}